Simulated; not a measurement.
{"material": "P-3m1 Ta₂C(0001) on P6/mmm TaB₂(0001)", "family": "joints between two conductors", "design": {"substrate": "TaB2", "film": "Ta2C", "fit": 1}, "method": "One abrupt interface between two stoichiometric slabs in vacuum, at 0 K, with the film strained to the substrate. Indices are on the axes of each space group's standard setting. Each crystal was relaxed beforehand in r²SCAN+rVV10 in VASP. The learned potential PET-MAD ranked its faces and endings, and with D3 chose the arrangement, and but for magnetic metals and some other magnets set the film's thinning and inner displacements and each slab's far face, which DFT holds as they are. r²SCAN+rVV10 in our DFT code (PAW, 480 eV, dipole correction) relaxed up to 6 Å on each side of the interface, and the same atoms of each slab alone, for up to three pairs of endings. The values are those of the pair with the highest work of separation less the cost of its two cuts, which is the potential's less what the bare slabs gain in DFT.", "check_against_measurements": {"summary": "The works were compared with published values for 30 pairs. The 6 pairs of solid elements, whose values rest on estimated surface energies, were 0.27 J/m² off (root mean square), but the 24 of a metal on a carbide, nitride or boride, mostly measured as liquid drops and then raised by 28% (the median by which the solid metals' calculated surface energies exceed their liquids' measured surface tensions), were 1.3 J/m² too high on average, and their differences hardly beat predicting none (1.15 against 1.26 J/m²). The work functions of 41 faces, nearly all of elements, were 0.31 eV off, and 0.11 eV too low on average. Works between other compounds, and the distance, are unchecked. About a fifth of the library was added after this comparison: most of its magnets, ordered alloys and semimetals, every crystal of over 24 atoms, and those with Pr, Nd or a noble gas.", "properties": {"work of separation": {"bar": "missed, with an error in a change of 1.18 J/m², against a bar of 0.45 and 1.44 for predicting no change", "least_change_taken_as_resolved": "1.45 J/m²"}, "contact potential": {"bar": "missed, with an error in a change of 0.41 eV, against a bar of 0.30 and 0.82 for predicting no change", "least_change_taken_as_resolved": "0.45 eV"}}}, "warnings": ["Nothing tests how far the two crystals would react in time, or whether this interface could be grown. Other faces, endings or oxygen contents can give very different values."], "substrate": {"formula": "TaB2", "space_group": "P6/mmm", "lattice_lengths_A": [3.082, 3.082, 3.31], "face": "(0001)", "cells_in_the_ending": 1, "outer_planes_before_relaxing": "Ta, B₂ at 1.7 Å", "on_the_relaxed_bare_face": "each element's outermost atom lies at a depth of 0.0 Å for Ta and 1.5 Å for B", "bare_work_function_eV": 4.9}, "film": {"formula": "Ta2C", "space_group": "P-3m1", "lattice_lengths_A": [3.103, 3.103, 4.935], "face": "(0001)", "cells_in_the_ending": 1, "outer_planes_before_relaxing": "Ta, C at 1.3 Å, Ta at 2.5 Å", "on_the_relaxed_bare_face": "each element's outermost atom lies at a depth of 0.0 Å for Ta and 1.2 Å for C", "note": "The lattice lengths are the unstrained crystal's, and the bare levels the strained film's.", "bare_work_function_eV": 5.06}, "fit": "1 cell of Ta₂C(0001) on 1 of TaB₂(0001), with [2-1-10] along [11-20], in 8.2 Å² and 21 atoms; the film is strained by −0.7% and −0.7% in the plane and +0.6% along its normal", "values": {"work_of_separation_J_per_m2": 6.78, "shortest_distance_across_A": 3.0, "contact_potential_eV": 0.15}, "standard_errors": {"work_of_separation_J_per_m2": 0.18, "contact_potential_eV": 0.71, "shortest_distance_across_A": 0.29}, "definitions": {"work_of_separation_J_per_m2": "The energy to part the interface into two relaxed slabs, with the film still strained.", "shortest_distance_across_A": "The shortest distance between an atom of the substrate and one of the film.", "contact_potential_eV": "The film's work function less the substrate's, on the bare faces that join.", "standard_errors": "Rough allowances for tied endings, a field in a slab, charge in r²SCAN's bands or a semimetal's gap on the k-mesh. They aren't statistical, and leave out the method's own error."}, "search": ["the learned potential PET-MAD, with D3's dispersion, relaxed 32 placings of 2 pairs of endings, and has a work of separation of 6.85 J/m² for this one", "TaB₂ ends, before relaxing and in one cell of its face, in Ta, B₂ at 1.7 Å", "Ta₂C ends, before relaxing and in one cell of its face, in Ta, C at 1.3 Å, Ta at 2.5 Å"], "other_endings": ["in the same DFT with TaB₂ ending in B₂, Ta at 1.7 Å, which ranks 0.46 J/m² behind: contact potential −1.26 eV and work of separation 6.41 J/m², with a bare work function of 6.32 eV for TaB₂ and Ta–B nearest across (its joined cell's furthest atom, of C, moved 0.07 Å)", "another pair of endings ties with the first, in this ranking or in the potential's alone, so its values could have come first"], "bonding": "shortest distance across 3.00 Å (Ta–Ta, the film's atom first); contacts within 1.17 times their covalent radii and 0.7 Å of both atoms' shortest: Ta–Ta 36.5 per nm² at 3.00–3.02 Å", "structure": {"cell_A": [[3.082, 0.0, 0.0], [-1.541, 2.669, 0.0], [0.0, 0.0, 40.32]], "symbols": "B B Ta B B Ta B B Ta B B Ta Ta C Ta Ta C Ta Ta C Ta", "substrate_atoms": 12, "positions_from_the_learned_potential_A": [[0.0, 1.78, 7.04], [1.54, 0.89, 7.04], [1.54, 2.67, 8.67], [-0.0, 1.78, 10.31], [1.54, 0.89, 10.31], [0.0, 0.0, 11.95], [0.0, 1.78, 13.61], [1.54, 0.89, 13.61], [0.0, 0.0, 15.25], [0.0, 1.78, 16.91], [1.54, 0.89, 16.88], [0.0, 0.0, 18.45], [0.01, 0.01, 33.28], [0.01, 1.79, 32.0], [1.56, 0.9, 30.74], [0.01, 0.0, 28.32], [0.01, 1.78, 27.06], [1.55, 0.89, 25.8], [-1.54, 2.67, 23.38], [0.0, 1.78, 22.12], [1.55, 0.89, 20.86]], "relaxed_positions_A": [[0.0, 1.78, 7.04], [1.54, 0.89, 7.04], [1.54, 2.67, 8.67], [-0.0, 1.78, 10.31], [1.54, 0.89, 10.31], [0.0, 0.0, 11.95], [0.0, 1.78, 13.61], [1.54, 0.89, 13.61], [-0.0, 0.0, 15.25], [0.0, 1.78, 16.93], [1.54, 0.89, 16.9], [0.0, -0.0, 18.49], [-0.03, 0.02, 33.34], [-0.03, 1.8, 32.07], [1.51, 0.91, 30.81], [-0.03, 0.02, 28.39], [-0.03, 1.8, 27.13], [1.51, 0.91, 25.86], [-1.56, 2.68, 23.43], [-0.02, 1.79, 22.17], [1.52, 0.9, 20.91]], "largest_force_eV_per_A": 0.043}, "run_times": ["structure search with the learned potential PET-MAD and D3 (21 atoms): 65 s on 16 vCPUs (AMD EPYC).", "r²SCAN+rVV10 relaxation of a slab in our DFT code, 5 runs (9 to 21 atoms): 15 to 33 s each on 16 vCPUs (AMD EPYC).", "r²SCAN+rVV10 single point of a slab in our DFT code, 5 runs (9 to 21 atoms): 7 to 25 s each on 16 vCPUs (AMD EPYC)."]}